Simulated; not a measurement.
{"formula": "CaSc4Al5", "space_group": "P4/mmm", "property": "orbital make-up of the electronic states", "method": {"name": "r²SCAN, with Löwdin's projections of the states", "program": "our DFT code", "known_error": "In our tests on 61 crystals, our DFT code and VASP agreed within 0.05 eV on a centre and 1 point on a share nine times in ten, but another choice of orbitals often changes a share by 10 to 60% of itself, and typically moves a centre by 0.1 eV, or by 0.3 for an early metal's d and 0.7 for a metal's p."}, "notes": ["Our DFT code projects the states on free atoms' orbitals, made orthogonal by Löwdin's method, and our own script averages over energy, so counts and shares are approximate.", "A shell's centre is the mean energy of the middle 80% of its filled states, over all its element's atoms, and its marks are the means around their 10% and 90% points. Its count includes its share of the bonds, so a formally empty shell has one too.", "Energies are from the Fermi level, and states are counted down to −17 eV. A shell may have gaps between its marks, so its centre is a mean and needn't be a level. Weight in a distant band can pull a mark far out, and the centre too.", "Densities of states are of both spins, and are converged to about 5%, except beside narrow peaks and in dips. Those at the Fermi level are averaged over about 0.1 eV, so beside a steep edge they take in its tail.", "The rest of the states lies in shells that aren't named, such as most elements' outer s, or in no orbital, as between the atoms. Most metals' empty p shells aren't projected on, so their neighbours' counts and shares take in part of that weight.", "The empty d shell of Ca is projected on for the shares, and not for the counts.", "The d shells of Ca and Sc are wide enough to take in part of the neighbours' states, so their weight in the filled states and at the Fermi level can be too high."], "values": {"filled_shells": {"Sc 3d": {"electrons_per_atom": 2.0, "centre_eV": -1.86, "lower_mark_eV": -4.9, "upper_mark_eV": -0.3}, "Al 3p": {"electrons_per_atom": 2.5, "centre_eV": -2.48, "lower_mark_eV": -5.6, "upper_mark_eV": -0.8}}, "states_at_the_fermi_level_per_eV_per_atom": 0.43, "mean_states_per_eV_per_atom_in_ranges_from_the_fermi_level": {"−1.5 to 0 eV": 0.5, "−0.3 to 0 eV": 0.46, "0 to 0.3 eV": 0.46, "0 to 1.5 eV": 0.93}, "shares_at_the_fermi_level_percent": {"Sc 3d": 61, "Al 3p": 19, "Ca 3d": 8, "the rest": 12}, "states_at_the_fermi_level_per_eV_per_atom_of_its_element": {"Ca 3d": 0.33, "Sc 3d": 0.66, "Al 3p": 0.16}}, "structure": {"cell": {"a": 3.411, "c": 17.405}, "sites": [["Ca", "1a", 0, 0, 0], ["Sc", "2g", 0, 0, 0.2137], ["Sc", "2g", 0, 0, 0.4049], ["Al", "1d", 0.5, 0.5, 0.5], ["Al", "2h", 0.5, 0.5, 0.1199], ["Al", "2h", 0.5, 0.5, 0.3094]], "relaxed_in": "r²SCAN", "starting_structure": "a calculated one from the Alexandria database"}, "ground_state": {"method": "r²SCAN", "program": "our DFT code", "energy_above_hull_meV_per_atom": 36, "magnetic_order": "none"}, "notes_on_the_results": {"notes": ["Within 1.5 eV of the Fermi level the density of states, per eV and atom and averaged over about 0.1 eV, is highest (1.33) at +1.10 eV. Within 1.5 eV of the Fermi level it is lowest (0.40) at −0.05 eV."]}, "run_times": {"this_property": ["Our DFT code, r²SCAN single point with density of states, 2 runs (10 atoms, 300 k-points, 1,444-point k-mesh for the density of states): 12 to 16 s each on 16 vCPUs (AMD EPYC).", "Of these, the runs added for the analysis of the shells (methods run: r²SCAN) used 4.3 vCPU-minutes.", "Of these, the runs added for the analysis of the Fermi level (methods run: r²SCAN) used 3.2 vCPU-minutes.", "A calculation may also rest on runs that weren't added for it."]}}